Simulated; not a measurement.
{"material": "amorphous Co₇₆Zr₁₉Cr₅", "family": "amorphous magnets", "design": {"base": "Co", "second": "Cr", "second_percent": 5, "third": "Zr", "third_percent": 19, "fourth": null, "fourth_percent": 0}, "nominal_atomic_percent": {"Co": 76.0, "Cr": 5.0, "Zr": 19.0}, "method": "One cell of this glass, which learned potentials quenched from the melt and DFT then relaxed. One cell's values scatter about the glass's. So fast a quench leaves more disorder than a real glass has, and the composition may really crystallise or unmix. VASP then calculated the cells in r²SCAN at one k-point, with collinear spin from a ferromagnetic start. A cell counts as relaxed if no force is over 0.15 eV/Å. A learned potential proposes how the ions follow a strain, and directions in which it slides are pinned. That can leave one cell's modulus a fifth too high. The moduli are Voigt's averages, an upper bound. Neighbours are counted within the mean of their solid-angle shells, and their means are over the atoms. The mean bond length averages each kind of bond's median. The formation energy is from the elements' crystals and molecules, whose runs had their own cutoff and k-meshes, with no correction.", "check_against_measurements": {"summary": "Against 43 measurements on amorphous films, ribbons and bulk glasses of Fe, Co and Ni, this method's saturation magnetisation was 0.03 T high on average, and its root-mean-square error in a change was 0.20 T. Over amorphous metals of all sorts, those errors were 3% high and 9% for 31 densities, and 9% low and 17% for 58 Young's moduli. Nothing else was compared for such magnets. Most of those magnetisations were measured at room temperature, while the calculation is at 0 K, so an alloy that has a moment here may have a low Curie temperature, or be no ferromagnet at all. Iron alloys with Cr or Mo came out 0.25 T too high on average, and up to 0.43.", "properties": {"saturation magnetisation μ₀Mₛ": {"bar": "missed, with an error in a change of 0.20 T, against a bar of 0.15 and 0.52 for predicting no change", "least_change_taken_as_resolved": "0.21 T"}, "density": {"bar": "missed, with an error in a change of 9%, against a bar of 5.5% and 80% for predicting no change", "least_change_taken_as_resolved": "10%"}, "Young's modulus": {"bar": "missed, with an error in a change of 17% (20% among films), against a bar of 11% and 81% for predicting no change", "least_change_taken_as_resolved": "22%"}}}, "caution": "Some of these results are doubtful; see the notes after them.", "atoms_in_the_cell": {"Co": 76, "Cr": 5, "Zr": 19}, "density_g_per_cm3": 8.21, "youngs_modulus_gpa": 139.45, "mean_coordination": 12.54, "mean_bond_length_angstrom": 2.656, "formation_energy_ev_per_atom": 0.004, "bulk_modulus_gpa": 158.96, "shear_modulus_gpa": 51.504, "failures": ["The run was lost."], "structure_from_the_learned_potential": {"cubic_cell_side_angstrom": 10.936, "positions_angstrom": {"Co": [[3.92, 9.729, 7.297], [4.629, 4.992, 9.847], [8.79, 3.384, 1.948], [1.594, 2.704, 5.891], [10.145, 8.771, 10.156], [0.308, 6.602, 9.17], [0.829, 10.573, 10.594], [9.222, 8.219, 5.659], [10.471, 3.861, 5.825], [4.532, 2.354, 10.434], [7.824, 6.318, 5.336], [6.589, 6.327, 10.474], [0.258, 2.628, 7.897], [6.053, 10.863, 4.002], [10.381, 7.045, 0.708], [9.632, 6.134, 6.981], [10.505, 5.217, 2.322], [10.336, 1.367, 2.309], [5.662, 6.889, 3.955], [5.375, 7.453, 6.331], [8.334, 5.652, 1.092], [6.178, 3.463, 9.017], [8.026, 1.003, 1.99], [6.876, 8.664, 4.587], [9.781, 1.405, 6.432], [9.047, 2.207, 4.244], [0.742, 7.339, 2.628], [3.812, 0.263, 3.237], [10.289, 4.83, 10.876], [10.666, 6.268, 4.73], [7.497, 8.184, 9.304], [4.209, 9.008, 4.856], [3.86, 5.088, 1.305], [8.48, 2.144, 8.37], [7.302, 1.957, 10.735], [5.761, 8.884, 0.108], [3.057, 7.506, 7.092], [7.058, 5.147, 3.186], [1.641, 8.104, 0.128], [4.679, 4.665, 3.402], [5.922, 4.99, 5.441], [8.14, 4.158, 10.051], [9.056, 4.571, 4.065], [6.1, 10.115, 6.275], [6.229, 7.038, 1.731], [10.603, 10.089, 6.521], [9.823, 4.391, 8.435], [4.045, 2.701, 1.99], [0.718, 3.365, 1.245], [4.229, 7.052, 0.142], [3.755, 3.778, 5.55], [1.95, 7.405, 4.767], [5.725, 3.116, 6.74], [7.377, 8.295, 7.006], [8.19, 8.046, 0.603], [0.091, 8.86, 4.36], [1.629, 0.669, 7.309], [1.459, 1.858, 9.777], [1.532, 5.778, 0.625], [4.391, 5.386, 7.374], [1.184, 4.298, 9.477], [3.355, 9.583, 0.932], [2.027, 9.554, 5.821], [7.269, 1.316, 6.023], [5.152, 9.145, 2.612], [10.427, 0.332, 8.653], [7.392, 9.598, 2.14], [2.897, 2.365, 3.918], [8.962, 6.432, 9.689], [3.772, 6.116, 5.155], [8.337, 10.513, 7.478], [2.189, 9.478, 3.272], [0.459, 7.744, 6.575], [5.807, 9.552, 8.65], [3.617, 8.672, 9.565], [0.228, 3.095, 3.629]], "Cr": [[2.731, 6.26, 9.339], [9.545, 8.393, 8.037], [5.098, 7.231, 8.75], [8.18, 3.588, 6.251], [2.725, 3.645, 0.134]], "Zr": [[0.866, 0.591, 4.467], [4.022, 0.922, 5.8], [3.388, 7.317, 2.525], [2.015, 1.063, 1.478], [1.953, 4.805, 3.4], [10.004, 2.134, 10.645], [6.161, 3.971, 0.968], [7.116, 5.65, 7.874], [3.3, 3.128, 8.195], [1.347, 9.098, 8.508], [10.581, 9.743, 1.779], [8.814, 7.381, 3.119], [3.382, 0.213, 9.619], [1.459, 5.321, 6.833], [6.36, 2.55, 3.876], [5.472, 0.553, 1.182], [6.061, 1.053, 8.43], [8.184, 10.505, 10.288], [8.702, 10.558, 4.455]]}}, "structure_relaxed_by_dft": {"cubic_cell_side_angstrom": 10.939, "positions_angstrom": {"Co": [[3.935, 9.709, 7.383], [4.685, 4.926, 9.753], [8.757, 3.35, 1.894], [1.651, 2.668, 5.831], [10.07, 8.743, 10.281], [0.248, 6.573, 9.136], [0.349, 10.726, 10.592], [9.201, 8.294, 5.666], [10.588, 3.903, 5.746], [4.682, 2.311, 10.411], [7.782, 6.378, 5.397], [6.671, 6.282, 10.531], [0.249, 2.667, 7.775], [6.07, 10.853, 3.985], [10.424, 7.029, 0.757], [9.608, 6.155, 6.939], [10.538, 5.217, 2.35], [10.361, 1.302, 2.164], [5.713, 6.888, 3.994], [5.386, 7.439, 6.348], [8.382, 5.638, 1.164], [6.295, 3.517, 8.994], [8.036, 1.0, 1.971], [6.854, 8.688, 4.641], [9.798, 1.466, 6.335], [9.034, 2.274, 4.209], [0.722, 7.331, 2.708], [3.811, 0.217, 3.229], [10.355, 4.845, 10.937], [10.658, 6.33, 4.808], [7.59, 8.183, 9.322], [4.18, 8.938, 4.896], [3.693, 5.021, 1.241], [8.512, 2.24, 8.361], [7.337, 1.996, 10.817], [5.777, 8.824, 0.067], [3.05, 7.578, 7.051], [7.085, 5.07, 3.277], [1.609, 8.273, 0.365], [4.652, 4.751, 3.295], [5.9, 4.99, 5.421], [8.21, 4.179, 10.144], [9.15, 4.626, 4.031], [6.084, 10.136, 6.303], [6.206, 7.01, 1.775], [10.644, 10.151, 6.448], [9.801, 4.431, 8.424], [4.005, 2.711, 1.939], [0.813, 3.431, 1.355], [4.37, 6.941, 0.199], [3.797, 3.798, 5.508], [1.938, 7.425, 4.808], [5.792, 3.114, 6.731], [7.354, 8.281, 7.052], [8.168, 8.017, 0.647], [0.112, 8.874, 4.384], [1.576, 0.668, 7.212], [1.388, 1.656, 9.602], [1.55, 5.839, 0.716], [4.372, 5.334, 7.352], [1.027, 4.172, 9.475], [3.555, 9.517, 0.988], [2.059, 9.578, 5.852], [7.166, 1.324, 6.04], [5.174, 9.097, 2.726], [10.338, 0.375, 8.511], [7.358, 9.588, 2.131], [2.963, 2.396, 3.845], [9.003, 6.443, 9.743], [3.78, 6.147, 5.165], [8.326, 10.546, 7.376], [2.187, 9.465, 3.122], [0.509, 7.815, 6.594], [5.851, 9.529, 8.67], [3.57, 8.634, 9.674], [0.171, 3.002, 3.547]], "Cr": [[2.691, 6.223, 9.33], [9.643, 8.487, 8.046], [5.114, 7.222, 8.787], [8.186, 3.676, 6.206], [2.736, 3.481, 10.823]], "Zr": [[0.871, 0.573, 4.398], [4.008, 0.895, 5.788], [3.376, 7.248, 2.567], [2.014, 0.956, 1.367], [1.874, 4.808, 3.632], [10.039, 2.21, 10.608], [6.132, 4.012, 0.966], [7.133, 5.658, 7.897], [3.313, 3.054, 8.121], [1.31, 9.157, 8.628], [10.445, 9.693, 1.846], [8.764, 7.379, 3.178], [3.455, 0.211, 9.621], [1.474, 5.354, 6.889], [6.271, 2.552, 3.858], [5.487, 0.553, 1.176], [6.093, 1.064, 8.473], [8.22, 10.557, 10.295], [8.68, 10.624, 4.438]]}}, "notes_on_the_results": {"known_limit": "This method's moduli of metallic glasses are probably too high for r²SCAN, because DFT's stresses are taken along the ions' moves that a learned potential proposes. "}, "run_times": ["melt and quench on the learned potential PET-OMat-S 1.0 (with VASP's single points, to correct its pressure), 4 runs (100 atoms): 3,355 to 4,608 s each on 16 vCPUs (AMD EPYC, Intel Xeon).", "r²SCAN relaxation in VASP, 4 runs (100 atoms): 3,039 to 6,057 s each on 16 vCPUs (AMD EPYC).", "r²SCAN elastic constants in VASP, 4 runs (100 atoms): 4,756 to 7,799 s each on 16 vCPUs (AMD EPYC)."]}